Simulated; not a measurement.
{"formula": "NH4MnPO4·H2O", "space_group": "Pnma", "property": "dielectric response", "method": {"name": "r²SCAN+U+rVV10 (U = 1.7 eV on Mn) finite displacements for the vibrations and the Born charges, by forces and Berry phases, and HSE06 perturbation theory for the electronic permittivity, at 0 K, in its magnetic order", "program": "dft", "known_error": "In our tests of this method on magnetic insulators in which HSE06 gave a value, most of them with a U, the electronic permittivity was typically 5% from the measured one (12 crystals, whose mean errors reached 10%), and the static one typically 7% (15, many measured at room temperature, whose mean errors reached 21%), but no tested crystal was molecular or hydrogen-bonded or was made of layers or chains."}, "notes": ["Perturbation theory here doesn't take r²SCAN with spin, so the electronic permittivity is HSE06's, on the same structure.", "Harmonic stretches of bonds to H lie several per cent above the real ones.", "The indices and the reflectance, at normal incidence, hold well below the gap and above the vibrations, and the polarisability is by Clausius and Mossotti's relation. A single permittivity is a mean over directions, and the single index and the reflectance follow from the mean electronic permittivity. The principal indices are listed lowest first, and the birefringence is their spread.", "Tensors have x along a and y in the plane of a and b, and a Born tensor is that of the atom at its site's listed position, with a row for each direction of the field. An element's sites are numbered in the structure's order.", "The listed frequencies are harmonic, at Γ and transverse, with each degenerate set given once, and a negative one is imaginary. Stability away from Γ wasn't calculated.", "The remaining notes are on the crystal's structure and ground state.", "In our tests on oxides of divalent Mn or Ni, the gap in r²SCAN with a U was mostly too narrow, by up to 1.8 eV.", "r²SCAN+U+rVV10 can choose the wrong magnetic order, or give one to a crystal that really has none."], "structure": {"cell": {"a": 17.586, "b": 5.703, "c": 4.826}, "sites": [["N", "4c", 0.0139, 0.25, 0.2461], ["H", "4c", 0.4785, 0.25, 0.4275], ["H", "4c", 0.4822, 0.25, 0.0706], ["H", "8d", 0.0469, 0.1013, 0.2433], ["H", "8d", 0.1506, 0.1141, 0.8178], ["Mn", "4c", 0.2377, 0.25, 0.3738], ["P", "4c", 0.3504, 0.25, 0.8062], ["O", "4c", 0.1441, 0.25, 0.6968], ["O", "4c", 0.3347, 0.25, 0.1158], ["O", "4c", 0.4367, 0.25, 0.7533], ["O", "8d", 0.1867, 0.5336, 0.1617]], "relaxed_in": "r²SCAN+U+rVV10 (U = 1.7 eV on Mn)", "starting_structure": "a calculated one from the Materials Project"}, "values": {"static_permittivity": null, "electronic_permittivity": 2.57, "ionic_permittivity": null, "refractive_index": 1.6, "principal_refractive_indices": [1.58, 1.606, 1.62], "birefringence": 0.041, "reflectance_below_the_gap": 0.054, "electronic_polarisability_Å3_per_formula_unit": 9.91, "static_permittivity_tensor": null, "electronic_permittivity_tensor": [[2.49, 0, 0], [0, 2.58, 0], [0, 0, 2.62]], "born_charges_e": [{"site": "N", "mean": -0.83, "tensor": [[-0.79, 0, 0.05], [0, -0.7, 0], [-0.01, 0, -1.0]]}, {"site": "H1", "mean": 0.63, "tensor": [[0.63, 0, -0.58], [0, 0.22, 0], [-0.47, 0, 1.03]]}, {"site": "H2", "mean": 0.62, "tensor": [[0.66, 0, 0.62], [0, 0.22, 0], [0.48, 0, 0.98]]}, {"site": "H3", "mean": 0.47, "tensor": [[0.41, -0.26, 0], [-0.22, 0.75, -0.01], [0, -0.02, 0.24]]}, {"site": "H4", "mean": 0.57, "tensor": [[0.36, -0.05, 0.04], [-0.08, 0.68, -0.18], [0.08, -0.15, 0.65]]}, {"site": "Mn", "mean": 2.28, "tensor": [[2.06, 0, 0.1], [0, 2.38, 0], [-0.06, 0, 2.4]]}, {"site": "P", "mean": 3.37, "tensor": [[3.54, 0, -0.04], [0, 3.23, 0], [0.16, 0, 3.35]]}, {"site": "O1", "mean": -1.07, "tensor": [[-0.97, 0, 0.13], [0, -1.16, 0], [0.14, 0, -1.09]]}, {"site": "O2", "mean": -1.66, "tensor": [[-1.36, 0, 0.44], [0, -1.19, 0], [0.51, 0, -2.43]]}, {"site": "O3", "mean": -1.84, "tensor": [[-2.47, 0, 0.2], [0, -1.4, 0], [0.13, 0, -1.66]]}, {"site": "O4", "mean": -1.78, "tensor": [[-1.42, 0.39, 0.21], [0.43, -2.24, -0.21], [0.26, -0.2, -1.68]]}], "infrared_active_frequencies_cm-1": [-96, 92, 95, 111, 136, 138, 154, 163, 169, 179, 187, 222, 227, 234, 247, 247, 260, 279, 280, 295, 308, 326, 384, 426, 445, 453, 488, 490, 542, 544, 549, 569, 608, 622, 796, 806, 808, 934, 935, 941, 1009, 1049, 1082, 1103, 1463, 1466, 1474, 1482, 1521, 1585, 1589, 1699, 1700, 1732, 2934, 2935, 3040, 3067, 3336, 3345, 3354, 3530, 3533, 3566], "permittivity_that_each_adds": null, "other_optical_frequencies_cm-1": [-90, -50, -40, 36, 39, 72, 80, 112, 116, 117, 124, 125, 126, 139, 140, 155, 156, 161, 163, 178, 184, 196, 203, 222, 227, 227, 235, 235, 249, 254, 255, 257, 266, 276, 282, 313, 316, 317, 324, 329, 340, 386, 424, 424, 426, 432, 438, 490, 498, 499, 499, 544, 544, 547, 548, 560, 569, 615, 630, 803, 809, 809, 809, 814, 934, 937, 941, 962, 962, 1048, 1061, 1104, 1107, 1412, 1412, 1471, 1471, 1521, 1558, 1558, 1588, 1593, 1726, 1726, 1732, 1807, 1807, 2932, 2932, 3008, 3008, 3312, 3312, 3345, 3345, 3345, 3529, 3532, 3566, 3568, 3568], "highest_polar_longitudinal_frequency_cm-1": 3590}, "ground_state": {"method": "r²SCAN+U+rVV10", "program": "dft", "energy_above_hull_meV_per_atom": 0, "magnetic_order": "antiferromagnetic"}, "notes_on_the_results": {"notes": ["Light that passes straight through the layers has indices of 1.606 and 1.620, which differ by 0.014.", "The static permittivity is too unsure to count as a result. A vibration at Γ is imaginary, at 96i cm⁻¹, so in r²SCAN+U+rVV10 the crystal would distort, unless zero-point motion or heat holds it. The ions' response holds only at a minimum. Moving the atoms along the vibration at 96i cm⁻¹ would lower the space group to Pna2_1. From the electrons and the real vibrations alone, the static permittivity would be 5.70 along a, 6.85 along b and 7.45 along c, with a mean of 6.67. That leaves out a polar vibration that came out imaginary or at zero, so a real crystal's value may be far higher for a field along that vibration's dipole.", "The lowest optical vibration's kinetic energy is 35% O, 34% H and 29% N, and the highest one's 92% H.", "By site, the lowest vibration's kinetic energy is 34% H3, 29% N, 20% O3 and 15% O4.", "The structure's symmetry forbids piezoelectricity.", "For comparison, the crystal was relaxed again and calculated wholly in PBEsol, with a U of 3.9 eV on Mn, without dispersion forces. Its volume there is 1.9% larger. Its gap on the k-mesh is then 3.71 eV. That gives a mean electronic permittivity of 2.76 and no firm static one, with the lowest vibration at 102i cm⁻¹. That relaxation, and any run in PBEsol with phonons or Berry phases, count in this record's times, but not in its values."]}, "run_times": {"this_property": ["r²SCAN+U+rVV10 finite-difference Γ-point phonons with their ground state (56 atoms, 18 k-points, spin-polarised): 32 min on 16 vCPUs (Intel Xeon).", "r²SCAN+U+rVV10 single point with Berry-phase polarisation, 51 runs (56 atoms, 40 k-points, spin-polarised): 18 to 75 s each on 16 vCPUs, summing to 41 min.", "HSE06 single point (56 atoms, 9 k-points, spin-polarised): 89 s on 16 vCPUs (Intel Xeon).", "HSE06 DFPT permittivity and Born charges with their ground state (56 atoms, 9 k-points, further k-points of its own for the field's response, spin-polarised): 6.8 min on 32 vCPUs (Intel Xeon).", "PBEsol+U single point (56 atoms, 18 k-points, spin-polarised): 27 s on 4 vCPUs (Intel Xeon).", "PBEsol+U relaxation, 2 runs (56 atoms, spin-polarised): 64 s (18 k-points, 10 steps) and 80 s (100 k-points, 2 steps) on 16 vCPUs (Intel Xeon).", "PBEsol+U single point with band energies, 3 runs (56 atoms, 100 k-points, spin-polarised): from 61 s (bands at 8 k-points) to 85 s (bands at 43 k-points) on 16 vCPUs (Intel Xeon), summing to 3.6 min.", "PBEsol+U DFPT Γ-point phonons, permittivity and Born charges with their ground state (56 atoms, 18 k-points, further k-points of its own for the field's response, spin-polarised): 3.4 min on 16 vCPUs (AMD EPYC).", "Together these used 26 vCPU-hours."]}}